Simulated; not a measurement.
{"series": "Responses to fields and strains: HfO2 with 2 N on anion sites and 1 anion vacancy, in a cell of 32 formula units, as a (111) film", "what_changes": "the strain", "about": "These values are gathered from the members' own records, and the series may have further members that aren't given here. A pair of members is compared in the methods that have both. The methods disagree on it if two put it in opposite orders, each by more than any stated margin, and it's otherwise too close to tell if one is within that margin. Signs are counted likewise. A percentage is null where the mean size is within the margin. Agreement between methods doesn't show that they're right.", "quantities": [{"quantity": "the polar phase's static permittivity normal to the film", "methods_and_checks": ["DFT, for one domain at 0 K, from structures that the learned potential PET-MAD proposed. Each functional has its own relaxations. Against measurements, the static permittivity of stress-free cells in r²SCAN+rVV10 had errors of −31 to +145% (8 values) in HfO2 and its alloys and −11 to +27% (6 values) in ZrO2 and its alloys."], "members": [{"member": "-2%", "r²SCAN+rVV10": 21.3, "r²SCAN": 21.9, "PBEsol": 22.6, "LDA": 21.5}, {"member": "0%", "r²SCAN+rVV10": 20.8, "r²SCAN": 21.4, "PBEsol": 22.1, "LDA": 21.0}, {"member": "2%", "r²SCAN+rVV10": 21.2, "r²SCAN": 22.0, "PBEsol": 22.5, "LDA": 21.4}], "agreement": {"margin": 0.2, "all methods": {"on_each_member's_sign": {"agree": 3, "disagree": 0}, "on_each_pair's_order": {"agree": 2, "disagree": 0, "too_close_to_tell": 1}}, "r²SCAN against r²SCAN+rVV10": {"on_each_member's_sign": {"agree": 3, "disagree": 0}, "on_each_pair's_order": {"agree": 2, "disagree": 0, "too_close_to_tell": 1}, "mean_difference": 0.667, "mean_absolute_difference_as_percent_of_the_mean_size": 3.2, "mean_absolute_difference_in_changes_between_members_as_percent_of_their_mean_size": 40.0}, "PBEsol against r²SCAN+rVV10": {"on_each_member's_sign": {"agree": 3, "disagree": 0}, "on_each_pair's_order": {"agree": 2, "disagree": 0, "too_close_to_tell": 1}, "mean_difference": 1.3, "mean_absolute_difference_as_percent_of_the_mean_size": 6.2, "mean_absolute_difference_in_changes_between_members_as_percent_of_their_mean_size": 0.0}, "LDA against r²SCAN+rVV10": {"on_each_member's_sign": {"agree": 3, "disagree": 0}, "on_each_pair's_order": {"agree": 2, "disagree": 0, "too_close_to_tell": 1}, "mean_difference": 0.2, "mean_absolute_difference_as_percent_of_the_mean_size": 0.9, "mean_absolute_difference_in_changes_between_members_as_percent_of_their_mean_size": 0.0}}}, {"quantity": "the polar phase's e33, in C/m²", "methods_and_checks": ["DFT, for one domain at 0 K, from structures that the learned potential PET-MAD proposed. Each functional has its own relaxations. Signs are for an axis along the polarisation, as counted from the fluorite structure. This quantity wasn't checked against measurements in HfO2 or ZrO2."], "members": [{"member": "-2%", "r²SCAN+rVV10": -1.39, "r²SCAN": -1.22, "PBEsol": -1.34, "LDA": -1.52}, {"member": "0%", "r²SCAN+rVV10": -1.13, "r²SCAN": -1.02, "PBEsol": -1.08, "LDA": -1.2}, {"member": "2%", "r²SCAN+rVV10": -1.19, "r²SCAN": -1.26, "PBEsol": -1.15, "LDA": -1.13}], "agreement": {"margin": 0.015, "all methods": {"on_each_member's_sign": {"agree": 3, "disagree": 0}, "on_each_pair's_order": {"agree": 1, "disagree": 2}}, "r²SCAN against r²SCAN+rVV10": {"on_each_member's_sign": {"agree": 3, "disagree": 0}, "on_each_pair's_order": {"agree": 2, "disagree": 1}, "mean_difference": 0.07, "mean_absolute_difference_as_percent_of_the_mean_size": 9.4, "mean_absolute_difference_in_changes_between_members_as_percent_of_their_mean_size": 92.3}, "PBEsol against r²SCAN+rVV10": {"on_each_member's_sign": {"agree": 3, "disagree": 0}, "on_each_pair's_order": {"agree": 3, "disagree": 0}, "mean_difference": 0.0467, "mean_absolute_difference_as_percent_of_the_mean_size": 3.8, "mean_absolute_difference_in_changes_between_members_as_percent_of_their_mean_size": 3.8}, "LDA against r²SCAN+rVV10": {"on_each_member's_sign": {"agree": 3, "disagree": 0}, "on_each_pair's_order": {"agree": 2, "disagree": 1}, "mean_difference": -0.0467, "mean_absolute_difference_as_percent_of_the_mean_size": 7.0, "mean_absolute_difference_in_changes_between_members_as_percent_of_their_mean_size": 73.1}}}, {"quantity": "the polar phase's d33 with its plane clamped, in pm/V", "methods_and_checks": ["DFT, for one domain at 0 K, from structures that the learned potential PET-MAD proposed. Each functional has its own relaxations. Signs are for an axis along the polarisation, as counted from the fluorite structure. This quantity wasn't checked against measurements in HfO2 or ZrO2."], "members": [{"member": "-2%", "r²SCAN+rVV10": -2.18, "r²SCAN": -2.41, "PBEsol": -2.21, "LDA": -1.87}, {"member": "0%", "r²SCAN+rVV10": -1.41, "r²SCAN": -1.61, "PBEsol": -1.39, "LDA": -1.1}, {"member": "2%", "r²SCAN+rVV10": -0.53, "r²SCAN": -0.8, "PBEsol": -0.44, "LDA": -0.09}], "agreement": {"margin": 0.05, "all methods": {"on_each_member's_sign": {"agree": 3, "disagree": 0}, "on_each_pair's_order": {"agree": 3, "disagree": 0}}, "r²SCAN against r²SCAN+rVV10": {"on_each_member's_sign": {"agree": 3, "disagree": 0}, "on_each_pair's_order": {"agree": 3, "disagree": 0}, "mean_difference": -0.233, "mean_absolute_difference_as_percent_of_the_mean_size": 17.0, "mean_absolute_difference_in_changes_between_members_as_percent_of_their_mean_size": 4.2}, "PBEsol against r²SCAN+rVV10": {"on_each_member's_sign": {"agree": 3, "disagree": 0}, "on_each_pair's_order": {"agree": 3, "disagree": 0}, "mean_difference": 0.0267, "mean_absolute_difference_as_percent_of_the_mean_size": 3.4, "mean_absolute_difference_in_changes_between_members_as_percent_of_their_mean_size": 7.3}, "LDA against r²SCAN+rVV10": {"on_each_member's_sign": {"agree": 3, "disagree": 0}, "on_each_pair's_order": {"agree": 3, "disagree": 0}, "mean_difference": 0.353, "mean_absolute_difference_as_percent_of_the_mean_size": 25.7, "mean_absolute_difference_in_changes_between_members_as_percent_of_their_mean_size": 7.9}}}, {"quantity": "the tetragonal phase's static permittivity normal to the film, with its fourfold axis at about 55° to the film's normal", "methods_and_checks": ["DFT, for one domain at 0 K, from structures that the learned potential PET-MAD proposed. Each functional has its own relaxations. Against measurements, the static permittivity of stress-free cells in r²SCAN+rVV10 had errors of −31 to +145% (8 values) in HfO2 and its alloys and −11 to +27% (6 values) in ZrO2 and its alloys."], "members": [{"member": "-2%", "note": "In every method the tetragonal cell has distorted with the cell's own period, and only 29 to 64% of the Hf and Zr that could have eight bonds keep them. That can halve its permittivity.", "r²SCAN+rVV10": 33.1, "r²SCAN": 45.5, "PBEsol": 46.4, "LDA": 37.9}, {"member": "0%", "note": "In every method the tetragonal cell has distorted with the cell's own period, and only 54 to 64% of the Hf and Zr that could have eight bonds keep them. That can halve its permittivity.", "r²SCAN+rVV10": 33.4, "r²SCAN": 34.4, "PBEsol": 33.7, "LDA": 32.4}, {"member": "2%", "note": "In every method the tetragonal cell has distorted with the cell's own period, and only 21 to 29% of the Hf and Zr that could have eight bonds keep them. That can halve its permittivity.", "r²SCAN+rVV10": 24.6, "r²SCAN": 25.5, "PBEsol": 26.1, "LDA": 24.6}], "agreement": {"margin": 0.3, "all methods": {"on_each_member's_sign": {"agree": 3, "disagree": 0}, "on_each_pair's_order": {"agree": 2, "disagree": 0, "too_close_to_tell": 1}}, "r²SCAN against r²SCAN+rVV10": {"on_each_member's_sign": {"agree": 3, "disagree": 0}, "on_each_pair's_order": {"agree": 2, "disagree": 0, "too_close_to_tell": 1}, "mean_difference": 4.77, "mean_absolute_difference_as_percent_of_the_mean_size": 15.7, "mean_absolute_difference_in_changes_between_members_as_percent_of_their_mean_size": 130.7}, "PBEsol against r²SCAN+rVV10": {"on_each_member's_sign": {"agree": 3, "disagree": 0}, "on_each_pair's_order": {"agree": 2, "disagree": 0, "too_close_to_tell": 1}, "mean_difference": 5.03, "mean_absolute_difference_as_percent_of_the_mean_size": 16.6, "mean_absolute_difference_in_changes_between_members_as_percent_of_their_mean_size": 147.7}, "LDA against r²SCAN+rVV10": {"on_each_member's_sign": {"agree": 3, "disagree": 0}, "on_each_pair's_order": {"agree": 2, "disagree": 0, "too_close_to_tell": 1}, "mean_difference": 1.27, "mean_absolute_difference_as_percent_of_the_mean_size": 6.4, "mean_absolute_difference_in_changes_between_members_as_percent_of_their_mean_size": 65.9}}}, {"quantity": "the monoclinic phase's static permittivity normal to the film, with its long axis (when stress-free) at about 55° to the film's normal, its twofold axis at about 55° to the film's normal and the normal within its acute angle", "methods_and_checks": ["DFT, for one domain at 0 K, from structures that the learned potential PET-MAD proposed. Each functional has its own relaxations. Against measurements, the static permittivity of stress-free cells in r²SCAN+rVV10 had errors of −31 to +145% (8 values) in HfO2 and its alloys and −11 to +27% (6 values) in ZrO2 and its alloys."], "members": [{"member": "-2%", "note": "In every method the monoclinic cell lies 26 to 29% of the way from the pure phase to the tetragonal phase, so its permittivity can be far from an undistorted one's.", "r²SCAN+rVV10": 20.5, "r²SCAN": 21.0, "PBEsol": 21.4, "LDA": 20.4}, {"member": "0%", "note": "In every method the monoclinic cell lies 25 to 27% of the way from the pure phase to the tetragonal phase, so its permittivity can be far from an undistorted one's.", "r²SCAN+rVV10": 21.5, "r²SCAN": 22.1, "PBEsol": 22.3, "LDA": 20.9}], "agreement": {"margin": 0.2, "all methods": {"on_each_member's_sign": {"agree": 2, "disagree": 0}, "on_each_pair's_order": {"agree": 1, "disagree": 0}}, "r²SCAN against r²SCAN+rVV10": {"on_each_member's_sign": {"agree": 2, "disagree": 0}, "on_each_pair's_order": {"agree": 1, "disagree": 0}, "mean_difference": 0.55, "mean_absolute_difference_as_percent_of_the_mean_size": 2.6, "mean_absolute_difference_in_changes_between_members_as_percent_of_their_mean_size": 10.0}, "PBEsol against r²SCAN+rVV10": {"on_each_member's_sign": {"agree": 2, "disagree": 0}, "on_each_pair's_order": {"agree": 1, "disagree": 0}, "mean_difference": 0.85, "mean_absolute_difference_as_percent_of_the_mean_size": 4.0, "mean_absolute_difference_in_changes_between_members_as_percent_of_their_mean_size": 10.0}, "LDA against r²SCAN+rVV10": {"on_each_member's_sign": {"agree": 2, "disagree": 0}, "on_each_pair's_order": {"agree": 1, "disagree": 0}, "mean_difference": -0.35, "mean_absolute_difference_as_percent_of_the_mean_size": 1.7, "mean_absolute_difference_in_changes_between_members_as_percent_of_their_mean_size": 50.0}}}]}